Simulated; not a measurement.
{"formula": "Ti3VPd12", "space_group": "P4/mmm", "property": "orbital make-up of the electronic states", "method": {"name": "r²SCAN, with Löwdin's projections of the states", "program": "our DFT code", "known_error": "In our tests on 61 crystals, our DFT code and VASP agreed within 0.05 eV on a centre and 1 point on a share nine times in ten, but another choice of orbitals often changes a share by 10 to 60% of itself, and typically moves a centre by 0.1 eV, or by 0.3 for an early metal's d and 0.7 for a metal's p."}, "notes": ["Our DFT code projects the states on free atoms' orbitals, made orthogonal by Löwdin's method, and our own script averages over energy, so counts and shares are approximate.", "A shell's centre is the mean energy of the middle 80% of its filled states, over all its element's atoms, and its marks are the means around their 10% and 90% points. Its count includes its share of the bonds, so a formally empty shell has one too.", "Energies are from the Fermi level, and states are counted down to −12 eV, or −17 for Ti 3d and V 3d. A shell may have gaps between its marks, so its centre is a mean and needn't be a level. Weight in a distant band can pull a mark far out, and the centre too.", "Densities of states are of both spins, and are converged to about 5%, except beside narrow peaks and in dips. Those at the Fermi level are averaged over about 0.1 eV, so beside a steep edge they take in its tail.", "The rest of the states lies in shells that aren't named, such as most elements' outer s, or in no orbital, as between the atoms. Most metals' empty p shells aren't projected on, so their neighbours' counts and shares take in part of that weight.", "The remaining notes are on the crystal's structure and ground state.", "r²SCAN can give a metal moments that are too large, or that the real one lacks, and can choose the wrong order."], "caution": "The crystal's structure or ground state is in some doubt; see the notes after the results.", "values": {"filled_shells": {"Ti 3d": {"electrons_per_atom": 2.6, "centre_eV": -2.78, "lower_mark_eV": -5.2, "upper_mark_eV": -0.7}, "V 3d": {"electrons_per_atom": 3.6, "centre_eV": -1.84, "lower_mark_eV": -4.7, "upper_mark_eV": -0.3}, "Pd 4d": {"electrons_per_atom": 9.3, "centre_eV": -3.37, "lower_mark_eV": -5.2, "upper_mark_eV": -1.3}}, "states_at_the_fermi_level_per_eV_per_atom": 0.2, "mean_states_per_eV_per_atom_in_ranges_from_the_fermi_level": {"−1.5 to 0 eV": 0.8, "−0.3 to 0 eV": 0.26, "0 to 0.3 eV": 0.19, "0 to 1.5 eV": 1.15}, "shares_at_the_fermi_level_percent": {"V 3d": 30, "Ti 3d": 26, "Pd 4d": 21, "the rest": 24}, "states_at_the_fermi_level_per_eV_per_atom_of_its_element": {"Ti 3d": 0.27, "V 3d": 0.94, "Pd 4d": 0.054}}, "structure": {"cell": {"a": 3.892, "c": 15.575}, "sites": [["Ti", "1a", 0, 0, 0], ["Ti", "2g", 0, 0, 0.2524], ["V", "1b", 0, 0, 0.5], ["Pd", "1c", 0.5, 0.5, 0], ["Pd", "1d", 0.5, 0.5, 0.5], ["Pd", "2h", 0.5, 0.5, 0.2489], ["Pd", "4i", 0, 0.5, 0.1244], ["Pd", "4i", 0, 0.5, 0.3733]], "relaxed_in": "r²SCAN", "starting_structure": "a calculated one from the Alexandria database"}, "ground_state": {"method": "r²SCAN", "program": "our DFT code", "energy_above_hull_meV_per_atom": 0, "magnetic_order": "ferromagnetic", "kind_of_order_is_decided_in_this_method": false}, "notes_on_the_results": {"notes": ["Within 1.5 eV of the Fermi level the density of states, per eV and atom and averaged over about 0.1 eV, is highest (1.98) at +0.75 eV. Within 1.5 eV of the Fermi level it is lowest (0.18) at +0.10 eV.", "The remaining notes are on the crystal's structure and ground state.", "The magnetic order is undecided, since the lowest states are too close to rank with confidence."]}, "run_times": {"this_property": ["Our DFT code, r²SCAN single point with density of states (16 atoms, 243 k-points, 1,445-point k-mesh for the density of states, spin-polarised): 64 s on 16 vCPUs (AMD EPYC)."]}}